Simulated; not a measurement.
{"subject": "2H-MoS₂ with Re on 2% of the Mo sites (3.7×10²⁰ cm⁻³)", "series": ["Dopants on 2% of the Mo sites of 2H-MoS₂ (3.7×10²⁰ cm⁻³)", "Re on Mo in 2H-MoS₂"], "host": {"name": "2H-MoS₂", "space_group": "P6_3/mmc", "conventional_vectors_ang": {"a": [3.173, 0.0, 0.0], "b": [-1.587, 2.748, 0.0], "c": [0.0, 0.0, 12.436]}, "about": "Its lattice was relaxed beforehand in our DFT code, with r²SCAN+rVV10. It's the bulk layered crystal, and not a monolayer. Where the cell has several layers, only one holds a dopant.", "conduction_edge_at": "0.53 of the way from Γ to K", "valence_edge_at": "Γ"}, "cell": {"about": "One neutral dopant in a periodic cell with the undoped lattice, so the dopants form an ordered array, all of them substitutional, with no pairs, clusters or compensating defects. It doesn't show whether so much can be dissolved, or how much of it would be active in a real sample. In particular, one neutral dopant can't form a negative DX centre by taking another's electron.", "formula": "Mo49S100Re", "nearest_dopants_apart_ang": 12.4, "vectors_ang": [[0.0, 0.0, -12.436], [7.933, -13.74, 0.0], [-7.933, -13.74, 0.0]]}, "structure": {"method": "r²SCAN+rVV10 in VASP 6.6.1 (our patched build), on a k-mesh of 3×3×3, through Γ, with our own optimiser. PBEsol first relaxed 6 starts with no symmetry in a cell of 72 atoms: the dopant on its site, with its neighbours moved out or in, with a bond broken in either of two ways, and shaken. r²SCAN+rVV10 then relaxed the lowest few there, each with the symmetry that it nearly had, and the best once more with no symmetry and a bond stretched. The lowest, and up to three others that might be lower at this concentration, were then relaxed in this cell. A form with less symmetry is taken only if it's lower by about 0.03 eV. In r²SCAN+rVV10, a dopant whose valence differs from the replaced atom's began with a moment, and unless one is given lost it, or was lower without it. A hybrid's own relaxation, which wasn't run, might trap a carrier that this leaves free.", "site": "Mo site, beside 6 S", "point_group": "-6m2", "keeps_the_site's_symmetry": true, "dopant's_move_ang": 0.0, "bonds_ang": ["S 2.386", "S 2.386", "S 2.386", "S 2.386", "S 2.386", "S 2.386"], "the_replaced_atom's_bonds_ang": ["S 2.405", "S 2.405", "S 2.405", "S 2.405", "S 2.405", "S 2.405"], "atoms_near_the_dopant_ang": ["Re 0.000 0.000 0.000", "S 0.000 1.815 1.548", "S 0.000 1.815 -1.548", "S -1.572 -0.907 1.548", "S -1.572 -0.907 -1.548", "S 1.572 -0.907 1.548", "S 1.572 -0.907 -1.548", "Mo -1.580 -2.752 0.000", "Mo 1.593 2.744 0.000", "Mo 1.580 -2.752 0.000", "Mo 3.173 0.008 0.000", "Mo -1.593 2.744 0.000", "Mo -3.173 0.008 0.000", "S 0.000 -3.669 1.562", "S 0.000 -3.669 -1.562", "S 3.177 1.834 1.562", "S 3.177 1.834 -1.562", "S -3.177 1.834 1.562", "S -3.177 1.834 -1.562"]}, "lattice_strain": {"no_result": "It's left out, as this cell's k-mesh is too coarse. "}, "bands": {"method": "Each method is a self-consistent run in VASP 6.6.1 (our patched build) on the structure above, with a Gaussian smearing of 0.08 eV and no spin–orbit coupling. Our own script unfolds its orbitals by projecting them on the host's Bloch states. A doped cell's band edge is where most of the weight of the host's edge state has gone, so the dopant's own states may lie in the gap beyond it. Where the dopant splits degenerate states, an edge or valley is the mean of those that fold onto one k-point of the cell. Changes are from the same cell with no dopant, and an edge's own shift is against the mean potential at the cores of the host's atoms beyond the dopant's neighbours. A share on an atom is that of the weight within all the atoms' spheres. Carriers count as free where over half of their orbital (or 35%, if that gives a whole number of them) lies on the host's few states nearest the edge, or nearly all on its nearest dozen, and the edge itself holds some. Two filled orbitals that share one such state evenly count as one. The plane waves reach 330 eV, with the PAW files Mo_sv, Re_pv and S_GW. The undoped host's Fermi surface for that many carriers comes from fine k-meshes of its primitive cell, in the same method, at 0 K, and gives the rigid bands' values. The unfolded band's shift and slope at 2 pairs of k-points then give the values with the dopant, and those with the same carriers in a uniform background in its place. Those points lie away from the array's Bragg planes, on HSE06's surface for the nearest of 0.5, 1, 2 or 3 carriers in the cell. An ordered array also slows an orbital just by mixing in the host's states that it folds nearby, as a random alloy wouldn't. So the slope is divided by that which the same mixture of up to 14 of the nearest would have in the rigid bands. The Fermi level and the edges keep the array's repulsion between those states, except among nearly level ones, whose mean is taken. The optical mass is ne²/ε₀ωp², with ωp unscreened, so a measured plasma edge lies lower by about √ε∞. It has no enhancement by phonons. None of these functionals has the carriers' dynamical screening, which narrows a real doped crystal's gap, and only the hybrid has part of their exchange. The array folds host states near the conduction edge onto each other, and the dopant's self-consistent potential mixes them. The scattering potential is the root-mean-square matrix element between those that first become nearly level, about 0.01 eV from the edge and 0.79 Å⁻¹ apart, times the cell's volume. Where a second band is nearly level at the same wavevector, the mean includes the element with it too, which may be zero by symmetry. In the Born approximation the rate of scattering between them goes as its square. It isn't a mobility, and says nothing of scattering between other states. It's left out where the dopant mixes them strongly with further levels. Levels are from the doped cell's valence edge, and their ranges are over the k-points that were run. The dopant's own are the states with over a quarter of their weight on it, within the energies that were looked at. For these levels, an edge that isn't well defined is taken as the undoped cell's, aligned by the potential at the cores, or, in a cell with no free carriers or partly filled band, as its lowest empty level, if that is higher.", "known_error": "The masses missed our check against measured plasma energies: for 10 pairs of host and dopant, HSE06's median error was 32%, and the meta-GGAs' 19 to 34%. In HSE06, Mo in In₂O₃ got no mass, and counts as a miss. P in Ge was within 1%, Sn in In₂O₃ about 10% too light, C in GaAs 45% too heavy, and Nb in SrTiO₃ 65% too light. Two labs' masses for Al in ZnO themselves differ by a factor of 1.8. The rise of the absorption edge, or of the Fermi level over the valence edge, missed our check: for 10 donors in oxides and GaN, HSE06's was always above the measured one, by a median of 0.24 eV, or 82%, and the meta-GGAs' by 0.23 to 0.29 eV. It had the right order in 39 of the 41 pairs of one lab's samples that differ by over 0.05 eV. The gap's narrowing by carriers missed our check: for Si in β-Ga₂O₃ and Zn in GaAs, HSE06 gave only about 12% of that inferred from measurements, and the meta-GGAs about 5%. Which of a dopant's carriers are bound, and its own levels, weren't checked against measurements, and one dopant in a cell can't be a mixture of charge states. Mo on 6.25% of In₂O₃'s In sites has no free electrons here in HSE06, though measured Mo-doped films have 2 to 5×10²⁰ cm⁻³. In our tests on F in ZnO and Al in Si, a cutoff of 620 eV with finer grids moved the meta-GGAs' change of gap, Fermi level and mass by at most 1%. For Al in 54 atoms of Si, a finer k-mesh moved HSE06's by 3%, 1% and under 1%. The array's shape matters. For 147 dopants in two shapes of cell, scaled to one concentration, r²SCAN's change of gap differed by a median of 0.012 eV (28% of it), and for one in ten by over 0.04 eV, or more than its own size. Between two shapes of cell, for 120 donors and acceptors in r²SCAN, the dopant's effect on the Fermi level differed by a median of 0.006 eV (2% of its depth), and for one in ten by over 0.04 eV (9%). Its effect on the mass differed by under 4% of the mass for nine in ten. ", "r²SCAN, a meta-GGA": {"k_mesh": "3×3×3, through Γ", "spin": "It was started with a moment, and lost it.", "outcome": "Each dopant gives 1 free electron to the host's conduction band, or 3.7×10²⁰ cm⁻³.", "undoped_gap_eV": 1.03, "gap_change_eV": -0.013, "conduction_edge": {"shift_eV": -0.032, "weight_kept_percent": 95, "on_the_dopant_percent": 7.7, "split_between": [{"shift_eV": -0.041, "weight_percent": 79}, {"shift_eV": 0.004, "weight_percent": 16}]}, "valence_edge": {"shift_eV": -0.018, "weight_kept_percent": 99, "on_the_dopant_percent": 1.0}, "next_valleys": [{"band": "conduction", "at": "K", "from_the_edge_when_undoped_eV": 0.064, "change_eV": -0.009}], "free_electrons": {"undoped_in_a_uniform_background": {"gap_change_eV": -0.002, "fermi_level_above_the_conduction_edge_eV": 0.075, "optical_mass_in_electron_masses": 0.687, "unscreened_plasma_energy_eV": 0.86}, "undoped_with_rigid_bands": {"fermi_level_above_the_conduction_edge_eV": 0.075, "optical_mass_in_electron_masses": 0.689, "optical_mass_by_axis": {"across c": 0.66, "along c": 0.754}, "unscreened_plasma_energy_eV": 0.859, "states_at_the_fermi_level_per_eV_cm3": 1.2e+22}, "rigid_bands'_change_with_spin_orbit_coupling": {"fermi_level's_depth_eV": 0.0, "optical_mass_percent": 0}}, "scattering_potential_for_electrons_eV_ang3": 27.0, "notes": ["We couldn't follow the unfolded band at the sampled k-points, where the dopant mixes strongly with it or another band crosses it, so it's given no Fermi level or mass.", "It may also have a state with a moment, as another method does. Their energies weren't compared."]}, "TASK, a meta-GGA made for band gaps": {"k_mesh": "3×3×3, through Γ", "spin": "It was started with a moment, and the array's moments are all parallel. An edge's level is the two spins' mean.", "outcome": "The dopant mixes so strongly with the host's conduction band that its electrons are neither clearly free nor clearly bound, so they are given no number, Fermi level or mass.", "moment_bohr_magnetons": {"in_the_dopant's_sphere": 0.12, "in_its_neighbours'": 0.01}, "undoped_gap_eV": 1.226, "conduction_edge": {"note": "It isn't well defined, since the dopant spreads its weight over levels that lie well apart.", "split_in_the_majority_spin_between": [{"shift_eV": -0.088, "weight_percent": 13}, {"shift_eV": -0.036, "weight_percent": 74}]}, "valence_edge": {"shift_eV": -0.019, "weight_kept_percent": 99, "on_the_dopant_percent": 1.0, "minority_spin_over_majority_eV": 0.007}, "next_valleys": [{"band": "conduction", "at": "K", "from_the_edge_when_undoped_eV": -0.072, "change_eV": null}], "impurity_bands_in_the_gap": [{"spin": "majority", "mean_eV": 1.13, "range_eV": [1.04, 1.22], "filled_percent": 58, "on_the_dopant_percent": 20, "on_its_neighbours_percent": 5, "can_hold_electrons": 1}], "energies_looked_at_eV": [-1.2, 1.9], "notes": ["In this method the undoped conduction band has another state 0.07 eV further into the gap than the edge that is followed, and so a narrower gap than is given."]}, "LAK, a meta-GGA made for gaps and bonding": {"k_mesh": "3×3×3, through Γ", "spin": "It was started with a moment, and the array's moments are all parallel. An edge's level is the two spins' mean.", "outcome": "The dopant mixes so strongly with the host's conduction band that its electrons are neither clearly free nor clearly bound, so they are given no number, Fermi level or mass.", "moment_bohr_magnetons": {"cell": 0.72, "in_the_dopant's_sphere": 0.29, "in_its_neighbours'": 0.02}, "undoped_gap_eV": 1.08, "conduction_edge": {"note": "It isn't well defined, since the dopant spreads its weight over levels that lie well apart.", "split_in_the_majority_spin_between": [{"shift_eV": -0.085, "weight_percent": 23}, {"shift_eV": -0.026, "weight_percent": 69}]}, "valence_edge": {"shift_eV": -0.018, "weight_kept_percent": 99, "on_the_dopant_percent": 1.0, "minority_spin_over_majority_eV": 0.021}, "next_valleys": [{"band": "conduction", "at": "K", "from_the_edge_when_undoped_eV": 0.038, "change_eV": null}], "conduction_band_at_the_level_that_one_electron_for_each_dopant_would_reach": {"slope_over_the_undoped_band's": 0.96, "at_each_pair_of_k_points": [0.96, 0.97], "with_only_the_seven_nearest_put_down_to_the_array": 0.95, "with_the_array's_own_slowing": 0.91, "weight_kept_percent": 89, "on_the_dopant_percent": 5.5, "mostly_in_its_shell": "d", "on_the_replaced_atom_when_undoped_percent": 1.4}, "impurity_bands_in_the_gap": [{"spin": "majority", "mean_eV": 1.02, "range_eV": [0.95, 1.09], "filled_percent": 72, "on_the_dopant_percent": 21, "on_its_neighbours_percent": 7, "can_hold_electrons": 1}], "energies_looked_at_eV": [-1.2, 1.8]}, "no_result": {"HSE06": "It wasn't run in this cell."}}, "run_times": ["PBEsol relaxation of a doped cell in VASP, 6 runs (72 atoms): 590 to 1,371 s each on 16 vCPUs (AMD EPYC, Intel Xeon).", "r²SCAN+rVV10 relaxation of a doped cell in VASP, 5 runs (72 to 150 atoms): 1,669 to 3,524 s each on 32 vCPUs (AMD EPYC, Intel Xeon).", "r²SCAN bands of the doped cell in VASP, 2 runs (150 atoms): 3,095 to 5,443 s each on 32 vCPUs (AMD EPYC, Intel Xeon).", "r²SCAN bands of the undoped cell in VASP (150 atoms): 2,650 s on 32 vCPUs (AMD EPYC).", "r²SCAN bands of the undoped cell with carriers in a uniform background in VASP (150 atoms): 2,370 s on 32 vCPUs (AMD EPYC).", "TASK bands of the doped cell in VASP (150 atoms): 6,263 s on 32 vCPUs (AMD EPYC).", "TASK bands of the undoped cell in VASP (150 atoms): 2,311 s on 32 vCPUs (Intel Xeon).", "TASK bands of the undoped cell with carriers in a uniform background in VASP (150 atoms): 2,566 s on 32 vCPUs (Intel Xeon).", "LAK bands of the doped cell in VASP (150 atoms): 6,463 s on 32 vCPUs (AMD EPYC).", "LAK bands of the undoped cell in VASP (150 atoms): 1,501 s on 32 vCPUs (Intel Xeon).", "LAK bands of the undoped cell with carriers in a uniform background in VASP (150 atoms): 3,233 s on 32 vCPUs (Intel Xeon).", "r²SCAN+rVV10 stress of the doped cell in VASP (150 atoms): 20,776 s on 32 vCPUs (AMD EPYC).", "r²SCAN+rVV10 stress of the undoped cell in VASP (150 atoms): 3,238 s on 32 vCPUs (AMD EPYC)."]}